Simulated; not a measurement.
{"formula": "KInSnCl6", "space_group": "P312", "property": "effective masses", "method": {"name": "r²SCAN+rVV10 without spin–orbit coupling or phonons, as the bare bands' conductivity masses, averaged over each edge's carriers at 300 K", "program": "The DFT code and BoltzTraP2 26.3.1", "known_error": "We have no test on bands as narrow as its holes', whose masses depend strongly on the functional, and whose real carriers often hop as small polarons, while in our tests the electrons' masses of 12 semiconductors were 8% off HSE06's."}, "notes": ["A carrier's mass is the harmonic mean over directions.", "The distance to the next band is the least at one k-point, among the states within 0.1 eV of the edge.", "Coordinates of k are in the reciprocal axes of the conventional cell.", "The remaining notes are on the crystal's structure and ground state.", "The gap of a halide in r²SCAN+rVV10 is typically 25 to 35% too narrow, by our tests."], "values": {"electron_mass_mₑ": 1.0, "electron_masses_by_direction_mₑ": {"in the ab plane": 1.1, "along c": 0.9}, "electron_density_of_states_mass_mₑ": 0.99, "effective_density_of_conduction_states_at_300_K_per_cm3": 2.5e+19, "conduction_bottom_at": "Γ", "distance_to_the_next_conduction_band_eV": 0.89, "hole_mass_mₑ": 5.6, "hole_masses_by_direction_mₑ": {"in the ab plane": 6.8, "along c": 4.2}, "hole_density_of_states_mass_mₑ": 7.5, "effective_density_of_valence_states_at_300_K_per_cm3": 5.2e+20, "valence_top_at": "near k = (0.67, −0.33, 0.22)", "distance_to_the_next_valence_band_eV": 1.43}, "structure": {"cell": {"a": 7.033, "c": 6.395}, "sites": [["K", "1a", 0, 0, 0], ["In", "1d", "1/3", "2/3", 0.5], ["Sn", "1f", "2/3", "1/3", 0.5], ["Cl", "6l", 0.0331, 0.3814, 0.2698]], "relaxed_in": "r²SCAN+rVV10", "starting_structure": "a calculated one from the Alexandria database"}, "ground_state": {"method": "r²SCAN+rVV10", "program": "dft", "energy_above_hull_meV_per_atom": 38, "magnetic_order": "none"}, "run_times": {"this_property": ["r²SCAN+rVV10 single point with band energies, 3 runs (9 atoms, 4×4×4 k-mesh): from 7 s (bands at 1 k-point) to 14 s (bands at 37 k-points) on 4 vCPUs, summing to 32 s.", "r²SCAN+rVV10 single point with band energies, 3 runs (9 atoms, 4×4×4 k-mesh): from 9 s (bands at 174 k-points) to 15 s (bands at 320 k-points) on 16 vCPUs (AMD EPYC), summing to 35 s.", "BoltzTraP2, band interpolation and Boltzmann transport (9 atoms, 2 bands, 186 irreducible k-points): 4 s on 4 vCPUs (Intel Xeon).", "Together these used 12 vCPU-minutes."]}}